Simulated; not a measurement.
{"formula": "BaPtRhO6", "space_group": "P312", "property": "a calculation that gave no result", "of": {"calculation": "the phonons' Boltzmann equation", "settings": {"functional": "r2SCAN", "temperature": 300, "grain": 100}}, "method": {"name": "the phonons' Boltzmann equation, for the crystal as relaxed in r²SCAN", "program": "dft"}, "notes": ["The remaining notes are on the crystal's structure and ground state.", "The ground state's two gaps alone don't show whether spin–orbit coupling has inverted the bands.", "The magnetic orders were compared without spin–orbit coupling, which is strong on Rh, and can change which is lowest.", "r²SCAN can choose the wrong magnetic order, or give one to a crystal that really has none."], "caution": "The crystal's structure or ground state is in some doubt; see the notes after the results.", "structure": {"cell": {"a": 5.234, "c": 5.748}, "sites": [["Ba", "1a", 0, 0, 0], ["Pt", "1d", "1/3", "2/3", 0.5], ["Rh", "1f", "2/3", "1/3", 0.5], ["O", "6l", 0.3768, 0.004, 0.3139]], "relaxed_in": "r²SCAN", "starting_structure": "a calculated one from the Alexandria database"}, "ground_state": {"method": "r²SCAN", "program": "dft", "energy_above_hull_meV_per_atom": 53, "magnetic_order": "antiferromagnetic", "kind_of_order_is_decided_in_this_method": false}, "notes_on_the_results": {"notes": ["The conductivity isn't settled, since in 1 of the first 2 pairs of displaced supercells the electrons settled with other magnetic moments than the crystal's at rest. The supercells have other k-points and another smearing than the ground state, which can change a metal's moments too.", "The remaining notes are on the crystal's structure and ground state.", "The magnetic order is undecided, since the lowest states are too close to rank with confidence.", "The Rh ions lie on a symmetry axis and, by a rough count from the net moment, may have their d level partly filled, and no run started from a Jahn–Teller distortion that alternates from ion to ion. So r²SCAN could have missed a gap that needs such a distortion, or an order of the orbitals or charges.", "Without a U, the gap in r²SCAN of a compound with moments on an open d shell can be several times too narrow."]}, "run_times": {"this_calculation": ["Drawing of randomly displaced supercells: 2 s on 4 vCPUs (AMD EPYC).", "r²SCAN single point, 4 runs (spin-polarised): from 46 s (54 atoms, 18 k-points) to 1.8 min (90 atoms, 12 k-points) on 16 vCPUs, summing to 5.2 min.", "Together these used 84 vCPU-minutes."]}}